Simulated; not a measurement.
{"formula": "Nb3Fe8Sn", "space_group": "P3m1", "property": "magnetic moments under pressure", "method": {"name": "r²SCAN, from cells of slightly less and more volume with the shape and atoms relaxed, at 0 K", "program": "dft", "known_error": "In our tests of r²SCAN on three strongly magnetic metals, the net moment's fall with pressure was within 12% of the measured one in two of them, but three times too small in YFe₂, and in 29 crystals whose d ln m/d ln V was 1 or more, another meta-GGA found no magnetic order in half, and typically differed by a factor of two in the rest."}, "notes": ["The values leave out spin–orbit coupling.", "The remaining notes are on the crystal's structure and ground state.", "r²SCAN puts the magnetic metals Cr, Fe and Co too low in energy beside many of their compounds, so one that has been made can seem unstable, most of all where that element is among its competing phases.", "r²SCAN can give a metal moments that are too large, or that the real one lacks, and can choose the wrong order."], "caution": "The crystal's structure or ground state is in some doubt; see the notes after the results.", "values": {"log_moment_slope_with_log_volume": 1.18, "hydrostatic_bulk_modulus_GPa": 159}, "structure": {"cell": {"a": 4.905, "c": 7.969}, "sites": [["Nb", "1a", 0, 0, 0], ["Nb", "1a", 0, 0, 0.3786], ["Nb", "1b", "1/3", "2/3", 0.4925], ["Fe", "1c", "2/3", "1/3", 0.4358], ["Fe", "1c", "2/3", "1/3", 0.9361], ["Fe", "3d", 0.4978, 0.5022, 0.1891], ["Fe", "3d", 0.8348, 0.1652, 0.6827], ["Sn", "1b", "1/3", "2/3", 0.8737]], "relaxed_in": "r²SCAN", "starting_structure": "a calculated one, made by putting other elements into a structure from the Materials Project or the Crystallography Open Database and relaxing it with the learned potential PET-OMat"}, "ground_state": {"method": "r²SCAN", "program": "dft", "energy_above_hull_meV_per_atom": 53, "magnetic_order": "ferrimagnetic", "kind_of_order_is_decided_in_this_method": false}, "notes_on_the_results": {"notes": ["With 2% less and more volume (steps of 0.02 in ln V), and the shape and atoms relaxed, in the same magnetic order, the pressure changes by +3.35 and −3.03 GPa, which is a bulk modulus of 159 GPa. Each 1% of volume changes a by 0.32% and c by 0.35%.", "The integral of the spin density's size, which is 1.99 μB per atom, changes by −2.39% when squeezed and by +2.33% when stretched, so d ln m/d ln V is 1.18. The net moment changes by −0.340 and +0.344 μB per formula unit.", "The remaining notes are on the crystal's structure and ground state.", "The magnetic order is undecided, since the lowest states are too close to rank with confidence."]}, "run_times": {"this_property": ["r²SCAN relaxation in a fixed cell, 5 runs (12 atoms, 700 k-points, spin-polarised): from 46 s to 74 s (both of those: 3 steps) on 16 vCPUs (AMD EPYC), summing to 5.1 min."]}}